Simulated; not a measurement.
{"fragment": "Al(dmap)Cl2", "formula": "AlC5H12NOCl2", "abbreviations": {"dmap": "1-dimethylamino-2-propoxide, C5H12NO"}, "face": "Ni₂Al₃(10-11)", "about": "Part of a network of reactions for the thermal atomic layer deposition of Ni2Al3 on itself. The slab was cut from the crystal at rev-vdW-DF2's lattice (a = 4.023, c = 4.895 Å), and is 8.5 Å thick, with its lowest 56% of atoms held and Al outermost. In rev-vdW-DF2 it had the lowest surface energy of 27 endings of 9 low-index faces that aren't polar, each in its smallest cell, at chemical potentials midway between those of the film's equilibria with its two neighbouring solids. In rev-vdW-DF2's tests of this slab with Cl, CO and an adatom, a finer k-mesh than the energies' moved an energy of adsorption by up to 0.01 eV (0.9%), a wider cell (where the site was the same) by 0.01 eV (0.9%), and more held layers by 0.04 eV (2.9%), where the percentages are of those energies' mean size.", "method": "Plane-wave PAW DFT. rev-vdW-DF2 made the structures and vibrations, from starts that learned potentials proposed, and r²SCAN+rVV10, optB88-vdW and RPBE are single points on those structures. optB88-vdW is close kin to rev-vdW-DF2, so their agreement shows little, and RPBE has no dispersion, so it binds large fragments too weakly. A star marks what is adsorbed. Each fragment is alone in its cell on a clean face, where a film that grows is crowded and rough. Energies are electronic, with no zero-point energy unless they say so. The slab is Al96Ni48, with its lowest 80 atoms held, in a cell of 1.93 nm² by 27.5 Å, with a dipole correction. Its k-mesh is 2×2 shifted for structures and 3×3 for energies, which are extrapolated from a Gaussian smearing of 0.2 eV. Each energy had a search for lower electronic states. rev-vdW-DF2's also tested for a magnet, and the other methods have spin only where it found one. Free molecules and solids were relaxed in rev-vdW-DF2 too, in cells and meshes of their own, and each method has one cutoff for them and the slab. Atoms count as bonded within 1.22 times the sum of their covalent radii plus 0.1 Å, and hollows of different stacking aren't told apart. Wavenumbers are with the slab held still, so by the reduced mass the stretch of a bond to one of its atoms is too low, by up to about half where that atom is much the lighter.", "search": "The learned potential PET-MAD relaxed 112 starts, which were made by docking it at random sites. It then tried 96 changes to the lowest. Another learned potential relaxed 144 more starts. DFT relaxed 4 of the proposed structures.", "known_errors": ["Against 9 binding energies of H, O and small molecules on Ru, Rh and Ir, derived from measurements, the mean absolute error was 0.33 eV (29% of the mean size) in rev-vdW-DF2, 0.49 (43%) in r²SCAN+rVV10, 0.33 (29%) in optB88-vdW and 0.29 (25%) in RPBE. In rev-vdW-DF2, all of them were too strong. RPBE's error is mostly that of NH₃ and two alkanes, which it binds too weakly or not at all. In rev-vdW-DF2, 7 differences between them of over 0.2 eV (0.61 on average) were 25% off, and 100% had the right sign. So rev-vdW-DF2 missed our pass mark (0.2 eV and 25%, with differences under 50% off and 85% right in sign). Trends between faces are barely tested. No measured case had a halogen, a precursor or a large ligand, or was on Mo or a compound.", "In all 26 whole reactions that were checked against tabulated enthalpies (of metal halides, carbonyls and RuO₄), all four methods put the way from the gaseous precursor to the film too far uphill, by a mean 1.6 to 1.9 eV a molecule (47% to 57% of the mean size). Their spread doesn't show this error, and how it's shared among the steps is unknown.", "A random 75 early fragments were searched again, about three times as hard and from another seed. In rev-vdW-DF2 that found a state over 0.1 eV lower (3% of a mean formation energy) in 6 of them, by at most 0.8 eV. The larger ones among them had had about 50 to 65 starts on PET-MAD, where later ones have 112."], "first_starts_that_became_something_else_on_PET-MAD": {"Al(dmap)Cl* + Cl*": 48}, "adsorption_energy_eV": {"reaction": "Al(dmap)Cl2(g) → Al(dmap)Cl2*", "rev-vdW-DF2": -2.1, "r²SCAN+rVV10": -2.2, "optB88-vdW": -2.2, "RPBE": -0.72, "range": "1.48 eV, 82% of their mean size (0.10 eV without RPBE)", "signs": "agree"}, "formation_energy_eV": {"reaction": "Al(solid) + 5 CH4(g) + H2O(g) + NH3(g) + 2 HCl(g) → Al(dmap)Cl2* + 7.5 H2(g)", "rev-vdW-DF2": -1.6, "r²SCAN+rVV10": -1.36, "optB88-vdW": -2.07, "RPBE": 1.38, "range": "3.45 eV, 215% of their mean size (0.71 eV without RPBE)", "signs": "differ, but only by RPBE's"}, "desorption": {"about": "Whole, by detailed balance with an ideal gas, assuming that every collision sticks with no barrier, on 15 sites a nm². It may react sooner. The adsorbate's atoms vibrate harmonically on a rigid slab, with imaginary modes and those under 50 cm⁻¹ raised to that, which understates the entropy of what is loosely bound.", "°C": [200, 300, 400], "rev-vdW-DF2_zero_point_change_on_adsorbing_eV": 0.0, "free_energy_of_adsorption_at_10_Pa_eV": {"rev-vdW-DF2": [-0.68, -0.4, -0.12], "r²SCAN+rVV10": [-0.78, -0.5, -0.22], "optB88-vdW": [-0.78, -0.5, -0.22], "RPBE": [0.69, 0.98, 1.26]}, "log10_rate_constant_per_s": {"rev-vdW-DF2": [-3.5, 0.2, 2.8], "r²SCAN+rVV10": [-4.6, -0.7, 2.0], "optB88-vdW": [-4.6, -0.7, 2.0], "RPBE": [11.2, 12.3, 13.1], "range": [15.8, 13.0, 11.1], "range_without_RPBE": [1.1, 0.9, 0.8]}}, "in_rev-vdW-DF2": {"bonded": "Al to 2 Al; O to 1 Al; Cl to 1 Al", "bonds_to_the_slab_Å": {"Al1–Al(s)": [2.65, 2.98], "O8–Al(s)": [1.89], "Cl21–Al(s)": [2.33]}, "own_bonds_Å": {"C2–C6": 1.52, "Al1–O8": 1.91, "C6–O8": 1.45, "C6–C9": 1.53, "Al1–N12": 2.14, "C9–N12": 1.49, "N12–C13": 1.48, "N12–C17": 1.49, "Al1–Cl21": 2.59, "Al1–Cl22": 2.19}, "bader_charge_e": -1.14, "bader_charges_e": {"Al1": 1.57, "C2": 0.01, "C6": 0.47, "O8": -1.44, "C9": 0.28, "N12": -1.1, "C13": 0.27, "C17": 0.28, "Cl21": -0.88, "Cl22": -0.83}, "work_function_eV": {"clean": 3.88, "with_it": 3.4}, "largest_move_of_a_slab_atom_Å": 0.29, "wavenumbers_cm-1": "38 48 52 70 85 96 99 140 148 164 182 197 217 227 237 265 278 301 305 347 381 425 438 482 497 502 612 825 839 908 919 983 999 1036 1071 1083 1110 1167 1171 1224 1267 1296 1319 1354 1362 1384 1411 1424 1428 1433 1437 1445 1451 1460 2864 2915 2927 2933 2936 2986 2999 3000 3012 3030 3039 3069", "poses_and_their_eV_above_it_on_the_structures_mesh": [["Al to 2 Al; O to 1 Al; Cl to 1 Al", 0.0], ["Al to 4 Al; O to 1 Al; Cl to 1 Al", 0.02], ["Al to 3 Al; O to 1 Al; Cl to 1 Al (×2)", 0.07], ["Al to 3 Al; O to 1 Al; Cl to 1 Al (×2)", 0.21]], "structure_Å": "Al1 0.00 0.00 2.44; C2 2.73 -2.76 3.41; H3 2.82 -3.49 4.23; H4 3.28 -3.15 2.54; H5 3.19 -1.81 3.72; C6 1.26 -2.54 3.07; H7 0.82 -3.47 2.67; O8 1.10 -1.51 2.07; C9 0.50 -2.06 4.31; H10 0.26 -2.91 4.97; H11 1.12 -1.34 4.86; N12 -0.75 -1.34 3.93; C13 -1.74 -2.31 3.41; H14 -2.65 -1.77 3.11; H15 -1.35 -2.84 2.53; H16 -1.99 -3.06 4.18; C17 -1.32 -0.69 5.14; H18 -2.25 -0.19 4.87; H19 -1.52 -1.46 5.91; H20 -0.60 0.05 5.52; Cl21 -2.42 0.91 2.45; Cl22 1.07 1.28 3.86; Al(s) 0.41 1.01 0.03; Al(s) 1.02 -1.66 0.18; Al(s) -2.28 0.53 0.15"}, "run_times": ["a search for a fragment's poses with the learned potential PET-MAD (166 atoms): 1,418 s on 16 vCPUs (AMD EPYC).", "relaxations with a learned potential, and not DFT (166 atoms): 31 s on one shared H100.", "rev-vdW-DF2 relaxation of a slab, 5 runs (144 to 166 atoms): 128 to 1,449 s each on 16 vCPUs (AMD EPYC, Intel Xeon).", "rev-vdW-DF2 single point on a slab, with a search for lower electronic states, 2 runs (144 atoms): 99 to 707 s each on 16 vCPUs (AMD EPYC, Intel Xeon).", "r²SCAN+rVV10 single point on a slab, with a search for lower electronic states, 2 runs (144 to 166 atoms): 380 to 453 s each on 16 vCPUs (AMD EPYC, Intel Xeon).", "optB88-vdW single point on a slab, with a search for lower electronic states, 2 runs (144 to 166 atoms): 102 to 116 s each on 16 vCPUs (AMD EPYC).", "RPBE single point on a slab, with a search for lower electronic states, 2 runs (144 to 166 atoms): 76 to 145 s each on 16 vCPUs (AMD EPYC, Intel Xeon).", "a run of the DFT code that needed more memory, 2 runs (166 atoms): 258 to 454 s each on 16 vCPUs (AMD EPYC).", "rev-vdW-DF2 single point on a slab, with a search for lower electronic states, 2 runs (166 atoms): 317 to 499 s each on 32 vCPUs (AMD EPYC, Intel Xeon).", "rev-vdW-DF2 force constants of an adsorbate by finite differences in the DFT code, 4 runs (166 atoms): 1,047 to 1,499 s each on 16 vCPUs (AMD EPYC, Intel Xeon)."]}